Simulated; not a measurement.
{"formula": "Ta2CSb2", "space_group": "R-3m", "property": "Mössbauer parameters", "of": {"nucleus": "121Sb"}, "method": {"name": "r²SCAN+rVV10", "program": "dft", "known_error": "In our tests its isomer shifts missed 16 measured ones by 0.5 mm/s on average, and its quadrupole couplings missed 83 measured ones of various elements, three of them Sb's, by 10% in the median."}, "notes": ["The parameters are for atoms at rest. Velocities are for the γ ray of 37.13 keV. The coupling is eQVzz, for the ground level's tabulated quadrupole moment Q of −543 mb (Stone, IAEA, INDC(NDS)-0833, 2021).", "The isomer shift is against InSb, from the density at the nucleus by a straight line that is fitted to the measured shifts of 16 sites. In our tests that line put InSb itself at +0.47 mm/s, and not at zero. How well it ranks similar crystals hasn't been tested.", "Spin–orbit coupling is left out, which can move the gradients at and beside Ta and Sb. In our tests it moved some heavy elements' by next to nothing, and Bi's in Bi₂Se₃ by over half."], "values": {"sites": {"Sb": {"isomer_shift_mm_per_s": -2.63, "quadrupole_coupling_mm_per_s": 14.49, "Vzz_1e21_V_per_m2": -33.1, "asymmetry": 0, "Vzz_axis": "along c"}}}, "structure": {"cell": {"a": 3.238, "c": 32.384}, "sites": [["Ta", "6c", 0, 0, 0.3686], ["C", "3a", 0, 0, 0], ["Sb", "6c", 0, 0, 0.2268]], "relaxed_in": "r²SCAN+rVV10", "starting_structure": "a calculated one, made by putting other elements into a structure from the Materials Project or the Crystallography Open Database and relaxing it with the learned potential PET-OMat"}, "ground_state": {"method": "r²SCAN+rVV10", "program": "dft", "energy_above_hull_meV_per_atom": 91, "magnetic_order": "none"}, "notes_on_the_results": {"notes": ["By Löwdin's projections, Sb's valence shell holds 1.78 s and 3.24 p electrons, of which the p orbital along the axis of Vzz holds 1.33 electrons, and the two across it 0.95 each on average. These counts move charge from anions to cations, so they compare only between sites with like neighbours, and to about 0.03 electron. In our tests such counts followed large changes of a gradient, but not always those of about 10%. In a few test crystals an s electron was worth about −19 mm/s of shift, and a p electron +1."]}, "run_times": {"this_property": ["r²SCAN+rVV10 single point with electric field gradients (5 atoms, 5,292 k-points): 11 s on 16 vCPUs (AMD EPYC).", "r²SCAN+rVV10 single point with electric field gradients (5 atoms, 2,000 k-points): 17 s on 4 vCPUs (AMD EPYC).", "r²SCAN+rVV10 single point (5 atoms, 1,024 k-points): 16 s on 4 vCPUs (AMD EPYC).", "Together these used 5.1 vCPU-minutes."]}}